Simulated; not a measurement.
{"material": "Pm-3m ZrRh₃(111) on P6₃/mmc NbSe₂(0001)", "family": "joints between two conductors", "design": {"substrate": "NbSe2", "film": "ZrRh3", "fit": 1}, "method": "One abrupt interface between two stoichiometric slabs in vacuum, at 0 K, with the film strained to the substrate. Indices are on the axes of each space group's standard setting. Each crystal was relaxed beforehand in r²SCAN+rVV10 in VASP. The learned potential PET-MAD ranked its faces and endings, and with D3 chose the arrangement, and but for magnetic metals and some other magnets set the film's thinning and inner displacements and each slab's far face, which DFT holds as they are. r²SCAN+rVV10 in our DFT code (PAW, 480 eV, dipole correction) relaxed up to 6 Å on each side of the interface, and the same atoms of each slab alone, for up to three pairs of endings. The values are those of the pair with the highest work of separation less the cost of its two cuts, which is the potential's less what the bare slabs gain in DFT.", "check_against_measurements": {"summary": "The works were compared with published values for 30 pairs. The 6 pairs of solid elements, whose values rest on estimated surface energies, were 0.27 J/m² off (root mean square), but the 24 of a metal on a carbide, nitride or boride, mostly measured as liquid drops and then raised by 28% (the median by which the solid metals' calculated surface energies exceed their liquids' measured surface tensions), were 1.3 J/m² too high on average, and their differences hardly beat predicting none (1.15 against 1.26 J/m²). The work functions of 41 faces, nearly all of elements, were 0.31 eV off, and 0.11 eV too low on average. Works between other compounds, and the distance, are unchecked. About a fifth of the library was added after this comparison: most of its magnets, ordered alloys and semimetals, every crystal of over 24 atoms, and those with Pr, Nd or a noble gas.", "properties": {"work of separation": {"bar": "missed, with an error in a change of 1.18 J/m², against a bar of 0.45 and 1.44 for predicting no change", "least_change_taken_as_resolved": "1.45 J/m²"}, "contact potential": {"bar": "missed, with an error in a change of 0.41 eV, against a bar of 0.30 and 0.82 for predicting no change", "least_change_taken_as_resolved": "0.45 eV"}}}, "warnings": ["Nothing tests how far the two crystals would react in time, or whether this interface could be grown. Other faces, endings or oxygen contents can give very different values."], "substrate": {"formula": "NbSe2", "space_group": "P6_3/mmc", "lattice_lengths_A": [3.467, 3.467, 12.687], "face": "(0001)", "cells_in_the_ending": 1, "outer_planes_before_relaxing": "Se, Nb at 1.7 Å", "on_the_relaxed_bare_face": "each element's outermost atom lies at a depth of 0.0 Å for Se and 1.7 Å for Nb", "bare_work_function_eV": 5.78}, "film": {"formula": "ZrRh3", "space_group": "Pm-3m", "lattice_lengths_A": [3.922, 3.922, 3.922], "face": "(111)", "cells_in_the_ending": 1, "outer_planes_before_relaxing": "ZrRh₃, ZrRh₃ at 2.3 Å", "on_the_relaxed_bare_face": "each element's outermost atom lies at a depth of 0.0 Å for Rh and 0.0 Å for Zr", "note": "The lattice lengths are the unstrained crystal's, and the bare levels the strained film's.", "bare_work_function_eV": 4.65}, "fit": "3 cells of ZrRh₃(111) on 7 of NbSe₂(0001), with [11-2] along [5-4-10], in 72.9 Å² and 114 atoms; the film is strained by −4.5% and −4.5% in the plane and +2.8% along its normal", "values": {"work_of_separation_J_per_m2": 2.14, "shortest_distance_across_A": 2.47, "contact_potential_eV": -1.13}, "standard_errors": {}, "definitions": {"work_of_separation_J_per_m2": "The energy to part the interface into two relaxed slabs, with the film still strained.", "shortest_distance_across_A": "The shortest distance between an atom of the substrate and one of the film.", "contact_potential_eV": "The film's work function less the substrate's, on the bare faces that join."}, "search": ["the learned potential PET-MAD, with D3's dispersion, relaxed 32 placings, and has a work of separation of 2.34 J/m² for this one", "NbSe₂ ends, before relaxing and in one cell of its face, in Se, Nb at 1.7 Å", "ZrRh₃ ends, before relaxing and in one cell of its face, in ZrRh₃, ZrRh₃ at 2.3 Å"], "other_endings": [], "bonding": "shortest distance across 2.47 Å (Rh–Se, the film's atom first); contacts within 1.17 times their covalent radii and 0.7 Å of both atoms' shortest: Rh–Se 16.5 per nm² at 2.47–2.91 Å, Zr–Se 9.6 per nm² at 2.67–3.13 Å", "structure": {"cell_A": [[-1.733, 9.006, 0.0], [-6.933, -6.004, 0.0], [0.0, 0.0, 38.4]], "symbols": "Se Nb Se Se Nb Se Se Nb Se Se Nb Se Se Nb Se Se Nb Se Se Nb Se Se Nb Se Se Nb Se Se Nb Se Se Nb Se Se Nb Se Se Nb Se Se Nb Se Zr Rh Rh Rh Zr Rh Rh Rh Zr Rh Rh Rh Zr Rh Rh Rh Zr Rh Rh Rh Zr Rh Rh Rh Zr Rh Rh Rh Zr Rh Rh Rh Zr Rh Rh Rh Zr Rh Rh Rh Zr Rh Rh Rh Zr Rh Rh Rh Zr Rh Rh Rh Zr Rh Rh Rh Zr Rh Rh Rh Zr Rh Rh Rh Zr Rh Rh Rh Zr Rh Rh Rh", "substrate_atoms": 42, "positions_from_the_learned_potential_A": [[-5.21, -1.0, 7.48], [-5.21, -3.0, 9.15], [-5.21, -1.0, 10.8], [-3.53, -1.98, 13.75], [-5.23, -2.99, 15.45], [-3.42, -2.08, 17.11], [-6.94, 2.0, 7.48], [-6.94, 0.0, 9.15], [-6.94, 2.01, 10.8], [-5.17, 0.95, 13.75], [-6.9, 0.03, 15.45], [-5.15, 1.09, 17.12], [-3.48, 2.0, 7.48], [-3.47, 0.0, 9.15], [-3.47, 2.01, 10.8], [-1.74, 0.94, 13.75], [-3.45, -0.03, 15.45], [-1.72, 1.08, 17.09], [-5.21, 5.0, 7.48], [-5.21, 3.0, 9.15], [-5.21, 5.01, 10.8], [-3.47, 4.01, 13.65], [-5.23, 2.98, 15.28], [-3.46, 4.01, 16.8], [-6.94, -4.0, 7.48], [-0.01, 0.0, 9.15], [-6.94, -4.0, 10.8], [-6.98, 4.05, 13.75], [-6.93, -6.0, 15.44], [-6.87, 3.97, 17.09], [-1.74, 5.0, 7.48], [-1.74, 3.0, 9.15], [-1.74, 5.01, 10.8], [-6.89, -1.94, 13.75], [-1.68, 2.99, 15.28], [-7.02, -1.99, 17.11], [-1.74, -1.0, 7.48], [-3.47, 6.01, 9.15], [-1.74, -1.0, 10.8], [-1.67, 7.04, 13.75], [-3.47, 6.06, 15.27], [-1.8, 6.98, 17.08], [-2.87, 1.02, 30.92], [-6.34, -1.99, 30.92], [-2.0, 3.52, 30.92], [-7.21, -4.48, 30.92], [-7.5, -2.98, 28.64], [-4.03, 0.02, 28.63], [-1.43, 0.52, 28.63], [-3.16, 2.52, 28.63], [-5.18, -0.99, 26.33], [-1.72, 2.02, 26.33], [-6.05, -3.49, 26.33], [-7.78, -1.49, 26.33], [-2.87, 1.01, 24.03], [-6.34, -1.99, 24.01], [-2.0, 3.52, 24.02], [-7.21, -4.49, 24.0], [-7.49, -2.99, 21.69], [-4.03, 0.01, 21.71], [-1.42, 0.51, 21.68], [-3.16, 2.51, 21.72], [-3.45, 4.01, 19.46], [-1.76, 1.98, 19.42], [-6.05, -3.49, 19.42], [-7.78, -1.49, 19.42], [-6.34, 5.02, 30.92], [-1.14, -0.99, 30.92], [-3.73, -1.49, 30.92], [-3.74, 5.53, 30.92], [-2.3, -1.98, 28.64], [-5.76, -4.99, 28.63], [-4.9, 4.52, 28.63], [-4.89, -2.49, 28.63], [-6.92, -5.99, 26.33], [-3.45, -2.99, 26.33], [-2.58, 6.52, 26.33], [-2.58, -0.49, 26.33], [-4.61, -3.99, 24.03], [-2.87, 8.02, 24.0], [-3.74, -1.49, 24.01], [-3.74, 5.52, 24.02], [-2.3, -1.99, 21.68], [-5.77, -4.99, 21.68], [-4.9, 4.51, 21.72], [-4.9, -2.49, 21.71], [-5.18, -0.99, 19.43], [-3.45, -2.98, 19.42], [-2.53, 6.5, 19.42], [-2.59, -0.49, 19.42], [-8.07, 0.02, 30.92], [-4.61, 3.02, 30.92], [-7.2, 2.52, 30.92], [-5.47, 0.52, 30.92], [-5.76, 2.02, 28.64], [-2.3, 5.02, 28.63], [-6.63, -0.48, 28.63], [-8.36, 1.52, 28.63], [-3.45, 4.02, 26.33], [-6.92, 1.01, 26.33], [-4.32, 1.52, 26.33], [-6.05, 3.52, 26.33], [-8.07, 0.02, 24.03], [-4.6, 3.01, 24.02], [-7.21, 2.52, 24.0], [-5.47, 0.51, 24.01], [-5.76, 2.01, 21.69], [-2.29, 5.02, 21.72], [-6.63, -0.49, 21.71], [-8.36, 1.52, 21.68], [-8.65, 3.01, 19.27], [-6.91, 1.01, 19.41], [-4.32, 1.51, 19.42], [-6.06, 3.57, 19.42]], "relaxed_positions_A": [[-5.21, -1.0, 7.48], [-5.21, -3.0, 9.15], [-5.21, -1.0, 10.8], [-3.49, -2.0, 13.77], [-5.2, -2.98, 15.45], [-3.4, -2.08, 17.13], [-6.94, 2.0, 7.48], [-6.94, 0.0, 9.15], [-6.94, 2.01, 10.8], [-5.17, 0.96, 13.78], [-6.88, -0.01, 15.46], [-5.15, 1.07, 17.15], [-3.48, 2.0, 7.48], [-3.47, 0.0, 9.15], [-3.47, 2.01, 10.8], [-1.74, 0.94, 13.77], [-3.47, -0.04, 15.46], [-1.71, 1.02, 17.08], [-5.21, 5.0, 7.48], [-5.21, 3.0, 9.15], [-5.21, 5.01, 10.8], [-3.45, 4.0, 13.7], [-5.22, 2.97, 15.33], [-3.45, 4.0, 16.86], [-6.94, -4.0, 7.48], [-0.01, 0.0, 9.15], [-6.94, -4.0, 10.8], [-6.95, 4.04, 13.77], [-6.91, -6.01, 15.43], [-6.9, 3.98, 17.08], [-1.74, 5.0, 7.48], [-1.74, 3.0, 9.15], [-1.74, 5.01, 10.8], [-6.89, -1.97, 13.78], [-1.68, 2.97, 15.33], [-7.0, -2.02, 17.14], [-1.74, -1.0, 7.48], [-3.47, 6.01, 9.15], [-1.74, -1.0, 10.8], [-1.66, 7.01, 13.77], [-3.45, 6.04, 15.32], [-1.75, 6.99, 17.08], [-2.87, 1.01, 30.94], [-6.34, -1.99, 30.94], [-2.0, 3.52, 30.94], [-7.21, -4.48, 30.94], [-7.5, -2.99, 28.66], [-4.03, 0.02, 28.65], [-1.43, 0.51, 28.65], [-3.16, 2.51, 28.65], [-5.19, -0.99, 26.35], [-1.72, 2.01, 26.35], [-6.05, -3.49, 26.35], [-7.79, -1.49, 26.35], [-2.87, 1.01, 24.05], [-6.34, -1.99, 24.03], [-2.0, 3.52, 24.04], [-7.21, -4.49, 24.01], [-7.48, -2.99, 21.7], [-4.03, 0.01, 21.73], [-1.42, 0.51, 21.68], [-3.16, 2.51, 21.74], [-3.45, 4.02, 19.54], [-1.76, 1.98, 19.44], [-6.06, -3.48, 19.38], [-7.79, -1.49, 19.43], [-6.34, 5.02, 30.94], [-1.14, -0.99, 30.94], [-3.73, -1.49, 30.94], [-3.74, 5.53, 30.94], [-2.3, -1.99, 28.66], [-5.76, -4.99, 28.65], [-4.9, 4.52, 28.65], [-4.9, -2.49, 28.65], [-6.92, -5.99, 26.35], [-3.45, -2.99, 26.35], [-2.59, 6.52, 26.35], [-2.59, -0.49, 26.35], [-4.61, -4.0, 24.05], [-2.87, 8.02, 24.02], [-3.74, -1.49, 24.03], [-3.74, 5.52, 24.04], [-2.3, -1.98, 21.71], [-5.76, -5.0, 21.68], [-4.9, 4.51, 21.74], [-4.89, -2.49, 21.73], [-5.18, -0.99, 19.47], [-3.46, -2.99, 19.43], [-2.54, 6.51, 19.45], [-2.59, -0.49, 19.4], [-8.07, 0.01, 30.94], [-4.61, 3.01, 30.94], [-7.2, 2.52, 30.94], [-5.47, 0.52, 30.94], [-5.77, 2.02, 28.66], [-2.3, 5.02, 28.65], [-6.63, -0.49, 28.65], [-8.36, 1.51, 28.65], [-3.45, 4.02, 26.35], [-6.92, 1.01, 26.35], [-4.32, 1.51, 26.35], [-6.05, 3.52, 26.35], [-8.07, 0.02, 24.05], [-4.61, 3.01, 24.04], [-7.21, 2.51, 24.01], [-5.47, 0.51, 24.03], [-5.77, 2.0, 21.7], [-2.29, 5.02, 21.74], [-6.63, -0.49, 21.72], [-8.36, 1.52, 21.68], [-8.65, 3.01, 19.25], [-6.91, 1.01, 19.38], [-4.32, 1.51, 19.44], [-6.06, 3.57, 19.44]], "largest_force_eV_per_A": 0.033}, "run_times": ["structure search with the learned potential PET-MAD and D3 (114 atoms): 122 s on 16 vCPUs (Intel Xeon).", "r²SCAN+rVV10 relaxation of a slab in our DFT code, 3 runs (42 to 114 atoms): 27 to 289 s each on 16 vCPUs (AMD EPYC, Intel Xeon).", "r²SCAN+rVV10 single point of a slab in our DFT code, 3 runs (42 to 114 atoms): 18 to 301 s each on 16 vCPUs (AMD EPYC, Intel Xeon)."]}